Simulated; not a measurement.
{"formula": "Ti2N2S", "space_group": "P6_3/mmc", "property": "optical response and colour of a metal", "method": {"name": "r²SCAN", "program": "dft", "known_error": "In our tests on 21 metals, its reflectance near 633 nm missed the measured one by 4 percentage points in the median, but by 19 to 28 in copper, TiN and AuAl₂, and in an earlier test by 38 in VN."}, "notes": ["The spectrum is that of independent particles, without local fields or spin–orbit coupling. The free electrons' damping isn't calculated, but taken as 0.1 eV. The transitions between bands are smeared by 0.1 eV, and their lifetimes, which would smooth peaks and dips, are left out.", "A reflectance is a flat surface's at normal incidence, and the colour is that of its mirror reflection in daylight. They and ε are means over polarisations. The film is free-standing and has that mean ε, and the sunlight is AM1.5G. The sphere is far smaller than the wavelength, and a value for a range is a mean over photon energy."], "caution": "Some of these results are doubtful; see the notes after them.", "values": {"unscreened_plasma_energy_of_free_electrons_eV": null, "polarisation_of_plasmon_and_onset": "none, as they are those of the mean ε", "lowest_plasmon_eV": null, "interband_onset_eV": 1.1, "reflectance_percent": {"450 nm": 43, "550 nm": 42, "633 nm": 41, "650 nm": 41}, "permittivity_at_633_nm": {"ε1": 19, "ε2": 7.7}, "interband_ε2": {"0.5 eV": 0.0, "0.75 eV": 0.02, "1 eV": 0.31, "1.25 eV": 1.8, "1.5 eV": 2.6, "2 eV": 8.0, "3 eV": 14, "5 eV": 9.3}, "colour_CIELAB": {"L*": 71, "a*": 0, "b*": -1, "C*": 1}, "sunlight_absorbed_by_an_opaque_piece_percent": 61, "daylight_through_a_10_nm_film_percent": 32, "width_of_hyperbolic_range_eV": 0.0, "absorption_of_a_small_sphere_in_water_um2_per_um3": {"400 to 700 nm": 6.4, "700 to 1350 nm": 0.75}, "mean_interband_ε2_from_800_to_2500_nm": 0.94}, "structure": {"cell": {"a": 3.389, "c": 12.107}, "sites": [["Ti", "4f", "1/3", "2/3", 0.1001], ["N", "4f", "1/3", "2/3", 0.568], ["S", "2b", 0, 0, 0.25]], "relaxed_in": "r²SCAN", "starting_structure": "a calculated one from the Alexandria database"}, "ground_state": {"method": "r²SCAN", "program": "dft", "energy_above_hull_meV_per_atom": 34, "magnetic_order": "none"}, "notes_on_the_results": {"notes": ["In this method it is a semimetal, whose few free carriers depend on how the Fermi level is smeared. Their plasma energy comes out about 0.5 eV, which is too rough to count as a value, and the plasmon gets none either.", "Up to 8 eV, the mean ε₂ of the transitions between bands has local peaks of 15 at 2.9 eV and 12 at 5.5 eV. It first reaches 1 at 1.10 eV.", "At 633 nm, depending on the polarisation, it reflects 40% across c and 44% along c, a contrast of 3 points by the unrounded values.", "The absorption of a small sphere of it in water has no strong, clear peak between 0.5 and 5 eV, but rises to 36 μm² per μm³ by 5 eV. The sphere's plasmon needs ε₁ near −3.5 and a small ε₂.", "From 3.92 eV to 4.59 eV, ε₁ is negative for one polarisation and positive for another, and that is the widest of several such stretches. But to count as hyperbolic it has to be larger in size than ε₂ in both, and no such range is 0.05 eV wide. Within that stretch it comes nearest at 4.08 eV, where ε is 7.0 + 11i across c and −2.3 + 13i along c.", "The remaining notes are on the crystal's structure and ground state.", "Learned potentials relaxed some other structures of this formula and put them higher, and DFT didn't calculate them, so one may still be lower.", "The ground state's bands, in r²SCAN, touch or overlap only slightly, and that functional can close a real gap."]}, "run_times": {"this_property": ["r²SCAN single point with independent-particle optics (10 atoms, 676 k-points, 60 empty bands, k·p interpolation between the k-points): 16 min on 4 vCPUs (AMD EPYC)."]}}